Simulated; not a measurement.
{"formula": "Ti5CrRu4", "space_group": "P4/mmm", "property": "magnetocrystalline anisotropy and orbital moments", "method": {"name": "r²SCAN with spin–orbit coupling, in the projected form, by second variation, summed by tetrahedra", "program": "dft", "known_error": "On 20 ferromagnetic metals in our tests, given their measured structures and orders, it had the measured easy direction for 16 and the anisotropy constant within a factor of two for 10, but another order can reverse its sign. r²SCAN has no unique form for spins that can tilt. On 60 random magnets with small cells, in the DFT code but with smearing, older PAW data and coarser k-meshes, the spin–orbit part in its multicollinear form, which we trust less, differed from the projected form's by a median of 21%, and had the other sign for 6. In the projected form, second variation came within 10% of self-consistent runs for 56 of the 58 of those that had both."}, "notes": ["The anisotropy is for 0 K, and includes the dipolar energy. We haven't tested the orbital moments against measurements.", "An element's sites are numbered as they come in the structure.", "The remaining notes are on the crystal's structure and ground state.", "r²SCAN puts the magnetic metals Cr, Fe and Co too low in energy beside many of their compounds, so one that has been made can seem unstable, most of all where that element is among its competing phases.", "r²SCAN can give a metal moments that are too large, or that the real one lacks, and can choose the wrong order."], "caution": "Some of these results are doubtful; see the notes after them.", "values": {"anisotropy_constant_MJ_per_m3": -0.035, "anisotropy_energy_meV_per_magnetic_atom": -0.031, "easy_plane_at_right_angles_to": "c", "direction_is_clear_of_the_k_point_error": false, "spin_magnetisation_T": 0.12, "orbital_moments_μB": {"spins along c": {"Ti3": -0.003, "Cr": -0.01, "Ru2": 0.005}, "spins along a": {"Ti3": -0.004, "Cr": -0.008, "Ru2": 0.003}}}, "structure": {"cell": {"a": 3.061, "c": 15.4}, "sites": [["Ti", "1a", 0, 0, 0], ["Ti", "2g", 0, 0, 0.2], ["Ti", "2g", 0, 0, 0.3987], ["Cr", "1d", 0.5, 0.5, 0.5], ["Ru", "2h", 0.5, 0.5, 0.0996], ["Ru", "2h", 0.5, 0.5, 0.2988]], "relaxed_in": "r²SCAN", "starting_structure": "a calculated one from the Alexandria database"}, "ground_state": {"method": "r²SCAN", "program": "dft", "energy_above_hull_meV_per_atom": 18, "magnetic_order": "ferromagnetic"}, "notes_on_the_results": {"notes": ["Spin–orbit coupling is added to the collinear state by second variation. In r²SCAN the spin moments within atomic spheres are Ti3 −0.30, Cr 2.01, Ru2 0.07 μB.", "The spins come out lying in the plane at right angles to c. Along c they cost 0.0312 meV per magnetic atom more, so K = −0.0346 MJ/m³, to within about 0.0261 from the k-points and how they are summed. K is too near its error, so which direction is easier isn't settled.", "In meV per magnetic atom, the energy along a less that along c is made of +0.0077 from spin–orbit coupling in second variation with smearing, −0.0042 from removing the smearing and −0.0346 from the dipolar fields between the atoms (without a sample's shape). Half the change in each element's spin–orbit energy is Ti −0.0068, Cr +0.0262, Ru −0.0097. That splits what two elements cause together equally between them, and would add up to the first part if second order were exact. The shares leave out what removing the smearing adds, so they are at best a rough guide to which element causes the anisotropy.", "Orbital moments are means over a site's atoms, projected on orthogonalised (Löwdin) atomic orbitals, in second variation, and positive where parallel to the atom's spin.", "The anisotropy field 2|K|/M would be 0.71 T, but no field, magnetic hardness or energy product is given as a value, since K's sign isn't settled.", "The elements' parts nearly cancel, so second variation may be far off a self-consistent result.", "The dipolar part is summed over the spin density of the run without spin–orbit coupling. It leaves out each atom's field on itself, taking an atom to be all the points that lie nearest to it. With touching spheres as the atoms, it would be −0.0340 meV per magnetic atom, in place of −0.0346.", "In its projected form, r²SCAN sees the spin density only along the direction that is being tested, so a tilt of the spins away from that direction has no exchange field.", "The finest k-mesh has 2,304 points. The directions' energies are summed on it by tetrahedra, which have no smearing but converge more slowly with the k-mesh. The density, the spin and orbital moments and the elements' shares have a Gaussian smearing of 0.1 eV. The PAW data and the cutoff, of 528 eV, are the defaults of the DFT code."]}, "run_times": {"this_property": ["r²SCAN single point (10 atoms, 288 k-points, spin-polarised): 54 s on 4 vCPUs (Intel Xeon).", "NumPy and SciPy, dipolar sum over the spin density: 12 s on 4 vCPUs (Intel Xeon).", "r²SCAN single point with force-theorem magnetic anisotropy, continued from the converged state (10 atoms, 288 k-points, 2,304-point k-mesh for the non-self-consistent bands, spin-polarised): 10 min on 4 vCPUs (Intel Xeon).", "Together these used 46 vCPU-minutes."]}}